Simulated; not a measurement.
{"property": "XPS core-level shifts at a defect", "host": "α-quartz SiO₂", "formula": "SiO2", "space_group": "P3_221", "defect": "Ga on a site of Si next to Mg on a site of Si", "symbol": "Ga_Si–Mg_Si(-1)", "charge": -1, "series": ["Core-level shifts of Mg in α-quartz SiO₂", "Core-level shifts of Ga in α-quartz SiO₂", "Core-level shifts of the host's atoms around a guest on a site of Si next to Mg on a site of Si in α-quartz SiO₂"], "method": "Every value is calculated by DFT, and not measured, in the plane-wave PAW program VASP 6.6.1. The cell has 144 sites, on a lattice from r²SCAN in our DFT code, with one mean-value k-point, a cutoff of 410 eV, a finer grid for the density than usual and the PAW files Ga_d_GW, Mg_GW, O and Si_GW. The start is the lowest state of this charge in an earlier search of many sites, shapes and spins, in r²SCAN and HSE06. Its relaxation is in the meta-GGA r²SCAN, as a closed shell. That state's bonds, charges and core levels are used to choose at most three atoms, within 5.5 Å of the defect. On that structure, r²SCAN, the screened hybrid HSE06 and the GGA PBEsol give each one's binding energy as the difference of two total energies (ΔSCF), without and with a whole core hole. Its electron leaves the cell, the valence electrons relax, and the atoms and the other core electrons are held. The hole has no spin, and there is no spin–orbit coupling. Such an energy holds a constant of the PAW file, so only its shift is given, from a reference in the same supercell. Our own code aligns each cell with the perfect one by its far atoms' core levels, and takes out the potential of a charged defect's images, as Kumagai and Oba's point charges (Phys. Rev. B 89, 195205) in the crystal's calculated static permittivity. Bader charges are from critic2, with the smooth valence density summed in the whole density's basins, so they can differ from all-electron ones. The warm-ups start from neutral atoms' density, which in a charged cell draws a harmless warning from VASP's mixer (BRMIX).", "definitions": "A positive shift is to a higher binding energy. It's that between two peaks of one sample, with one Fermi level, in the limit of few defects. A defect that moves the Fermi level also moves all the peaks together, which isn't counted. A charged defect's own potential is counted, with no screening by free carriers or by a nearby defect of the other sign. The initial-state part is from the Kohn–Sham core level in the ground state, and the screening part is the rest, which is negative where the electrons screen the hole better than at the reference. The final state is the one that an SCF with a closed shell reached, and there are no satellites, widths or intensities. Few atoms lie beside a dilute defect, so a shift doesn't show that its peak could be seen. A small v is a vacancy.", "lab_check": "This method missed its lab check, whose mark was a mean miss of 25%. On 36 shifts of a host's atom with one or two known bonds changed, r²SCAN's mean miss was 0.63 eV, or 56% of the measured shifts' mean size (59% in HSE06 and 52% in PBEsol). Of the 34 that were measured at 0.3 eV or more, it gave 33 the right sign and 1 almost no shift, but it gave the smaller shift of Si–H in silicon the wrong sign. All are lines of O, C, Si, Ge or As, so no metal's line was checked, and none was measured at a lone defect in a bulk crystal. They are of the same bond at a surface, at an interface or in a film, where its strain, screening and charge differ. Our shift was too large in 13 of the 14 where our defect was charged (mostly O–H), and too small in 15 of the 22 where it was neutral. On 6 shifts between two forms of a guest, mostly in heavily doped or implanted samples, r²SCAN's mean miss was 2.55 eV (89%), with every sign right. Most of that miss is from two shifts in SiO₂ between forms of opposite charge, which it made about 2.5 times too large.", "known_error": "In our tests in r²SCAN, a cell about twice as large moved 35 shifts at 16 charged defects by a mean 0.02 eV (1.5% of their mean size) and at most 0.08, and 12 shifts at 6 neutral ones by a mean 0.04 eV (6%) and at most 0.15, at a deep defect in silicon. A cutoff of 600 eV with harder PAW files for the light elements moved 20 shifts by a mean 0.01 eV (0.7%). Like atoms' core levels in the perfect cells differ by up to 0.04 eV, and mostly by under 0.01, so a shift of under 0.1 eV means little. Searching 61 defects again, with three times the random moves, found a lower state at 7 of their 183 stable charges (4%).", "notes": ["In our test on one pair of gas molecules, the frozen core of this PAW file for Mg made the Mg 2p shift 13% larger than all-electron ΔSCF's in PySCF."], "lines": [{"line": "Mg 2p", "atom": "Mg1", "which": "the defect's own Mg", "neighbours_in_r²SCAN": "4 O at 1.81 to 2.02 Å", "Bader_charge_in_r²SCAN_e": 1.68, "against": "the line of Mg_Si(-2) in the same crystal", "shift_eV": {"r²SCAN": 2.92, "HSE06": 2.98, "PBEsol": 2.81}, "agreement_between_methods": "The three methods agree on the sign. They span 0.17 eV, or 6% of their mean size.", "parts_in_r²SCAN_eV": {"initial_state": 2.85, "screening": 0.07}, "alignment_and_images_included_in_r²SCAN_eV": 0.77, "reference_sites_in_r²SCAN": [{"neighbours": "4 O at 1.89 to 1.90 Å", "Bader_charge_e": 1.67}]}, {"line": "Ga 2p", "atom": "Ga2", "which": "the defect's own Ga", "neighbours_in_r²SCAN": "4 O at 1.77 to 1.97 Å", "Bader_charge_in_r²SCAN_e": 1.97, "against": "the line of Ga_Si(-1) in the same crystal", "shift_eV": {"r²SCAN": 0.89, "HSE06": 0.93, "PBEsol": 0.82}, "agreement_between_methods": "The three methods agree on the sign. They span 0.11 eV, or 13% of their mean size.", "parts_in_r²SCAN_eV": {"initial_state": 1.01, "screening": -0.12}, "alignment_and_images_included_in_r²SCAN_eV": 0.02, "reference_sites_in_r²SCAN": [{"neighbours": "4 O at 1.81 to 1.82 Å", "Bader_charge_e": 2.0}]}, {"line": "O 1s", "atom": "O8", "which": "the O whose bonds the defect changes most, or one of several such, which is on or near a site of its own, 2.0 Å from the nearest part of the defect", "neighbours_in_r²SCAN": "1 O at 1.52 Å, 1 Ga at 1.97 Å and 1 Mg at 1.98 Å", "Bader_charge_in_r²SCAN_e": -0.69, "against": "the line of O in the perfect crystal", "note": "With the hole the lowest empty level lies only 0.04 eV in r²SCAN and 0.03 eV in PBEsol above the highest filled one, at this k-point. So some charge may have fallen towards that hole, or another final state may lie close by, and this shift is less sure.", "shift_eV": {"r²SCAN": -0.05, "HSE06": 0.27, "PBEsol": -0.15}, "agreement_between_methods": "The three methods disagree on the sign. They span 0.42 eV, or 268% of their mean size.", "parts_in_r²SCAN_eV": {"initial_state": 0.97, "screening": -1.02}, "alignment_and_images_included_in_r²SCAN_eV": -0.73, "reference_sites_in_r²SCAN": [{"neighbours": "2 Si at 1.61 to 1.62 Å", "Bader_charge_e": -1.63}]}], "structure_in_r²SCAN": {"shape": "One Mg lies 0.64 Å from a 4-fold site of Si, with 4 O at 1.81 to 2.02 Å. One Ga lies 0.37 Å from a 4-fold site of Si, with 4 O at 1.77 to 1.97 Å. Those two atoms are 3.12 Å apart. Of the host's other atoms, these have drawn together: O–O from 2.65 to 1.52 Å.", "largest_force_eV_per_Å": 0.03, "triplet_above_the_closed_shell_at_this_structure_and_k_point_eV": 3.07, "nearest_and_most_shifted_atoms": {"columns": "atom, x, y and z (Å from the defect's middle), Bader charge (e), and initial-state shift (eV; Ga 2p, Mg 2p, O 1s and Si 2p) from its own site in the perfect crystal, or for one of the defect's own atoms from its reference", "rows": ["Mg1 -1.306 0.560 -0.641 +1.68 +2.85", "Ga2 1.306 -0.560 0.641 +1.97 +1.01", "O3 0.492 -1.994 1.280 -1.48 -1.45", "O4 3.018 -0.733 0.164 -1.48 -1.40", "O5 -1.785 1.909 -1.742 -1.60 -2.72", "O6 1.151 0.890 1.741 -1.49 -1.25", "O7 -2.219 -0.427 0.607 -1.59 -2.76", "O8 0.467 -0.199 -1.104 -0.69 +0.97", "O9 -0.656 -1.019 -1.714 -0.89 +1.29", "O10 -1.945 2.605 1.378 -1.64 -0.44", "Si11 -3.731 -0.231 0.954 +3.24 -1.62", "Si12 3.807 -0.011 -1.017 +3.25 -1.05", "Si13 -0.371 -2.339 2.571 +3.25 -1.14", "Si14 -2.784 2.237 -2.897 +3.24 -1.56", "Si15 2.117 1.927 2.490 +3.25 -0.89", "O16 -4.621 0.262 -0.337 -1.64 -0.92"]}, "references": {"Ga_Si(-1)": "One Ga lies on a 4-fold site of Si, with 4 O at 1.81 to 1.82 Å.", "Mg_Si(-2)": "One Mg lies on a 4-fold site of Si, with 4 O at 1.89 to 1.90 Å."}, "primitive_cell_Å": ["4.9192 0.0000 0.0000", "-2.4596 4.2602 0.0000", "0.0000 0.0000 5.4160"], "supercell_matrix": [[-2, 1, 0], [-2, -3, 0], [2, 1, 2]], "nearest_image_Å": 13}, "run_times": ["r²SCAN relaxation in VASP, with core levels and a triplet's single point, 3 runs (144 atoms): 1,105 to 2,115 s each on 16 vCPUs (AMD EPYC).", "r²SCAN relaxation of the perfect cell in VASP, with core levels (144 atoms): 308 s on 16 vCPUs (AMD EPYC).", "r²SCAN single point in VASP, and its Bader charges in critic2, 4 runs (144 atoms): 293 to 452 s each on 16 vCPUs (AMD EPYC, Intel Xeon).", "r²SCAN single points without a core hole and with each, in VASP, from a semilocal warm-up, 4 runs (144 atoms): 243 to 2,892 s each on 16 vCPUs (AMD EPYC).", "HSE06 single point without a core hole, in VASP, from a semilocal warm-up, 4 runs (144 atoms): 541 to 909 s each on 16 vCPUs (AMD EPYC, Intel Xeon).", "HSE06 single point with a core hole, in VASP, from a semilocal warm-up, 6 runs (144 atoms): 615 to 2,699 s each on 16 vCPUs (AMD EPYC, Intel Xeon).", "PBEsol single points without a core hole and with each, in VASP, from a semilocal warm-up, 4 runs (144 atoms): 176 to 508 s each on 16 vCPUs (AMD EPYC, Intel Xeon).", "PBEsol single point without a core hole, in VASP, from a semilocal warm-up (144 atoms): 79 s on 16 vCPUs (Intel Xeon)."]}